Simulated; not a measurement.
{"material": "Zn₀.₃₁₂₅Mg₀.₆₈₇₅S/Ge on GaAs(110)", "family": "junctions between semiconductors of different families", "design": {"substrate": "GaAs", "face": "110", "first": "Zn0.3125Mg0.6875S", "second": "Ge"}, "junction": "Zn₀.₃₁₂₅Mg₀.₆₈₇₅S/Ge on GaAs(110)", "substrate": "GaAs", "face": "110", "method": "VASP. Each layer is strained to the substrate's lattice and relaxed in r²SCAN+rVV10. Its band edges are HSE06's, plus the shift that spin–orbit coupling gives the valence edge in r²SCAN. A superlattice of the two, relaxed in r²SCAN, lines them up. An alloy's conduction edge is the centre of its lowest unfolded valley. Its valence edge comes from the centre of its cell's three top levels, split again by the standard three-band formula, with its parents' calculated splitting under this strain and the cell's own strength of spin–orbit coupling.", "check_against_measurements": {"summary": "Against 14 measured junctions between families, the barrier for holes missed by 0.38 eV on average and by up to 0.75. Ten have germanium or its tin alloy as one side, six of them from one laboratory, and all ten steps came out too large in size. Only two join a III–V to a II–VI, and both came out about 0.2 eV too small. The other two, with silicon and copper chloride, came out 0.6 eV too small, and silicon-rich layers were left out of these rules after that was seen. Ten were measured on (001), where the offset depends on the interface's make-up, and all were calculated on (110). Barriers for electrons missed by 0.34 on average, their changes were no better than predicting none, and the gaps weren't scored.", "properties": {"barrier for holes": {"bar": "missed, with values 0.38 eV off on average against a bar of 0.34, though its error in a change is 0.17 where predicting no change has 0.49", "least_change_taken_as_resolved": "0.65 eV"}}, "failed": {"barrier for electrons": "an error in a change of 0.34 eV, against a bar of 0.17 and 0.33 for predicting no change"}}, "limits": "The atoms are at rest and the interfaces abrupt. Each layer is taken as coherent and uniform, whether or not it could be grown so. This method's gaps are mostly too small, by up to about 0.3 eV in cubic III–V compounds, 0.5 in cubic II–VI ones and 0.9 in ZnO, so it can close a narrow gap that is really open. Real interfaces between families mix and dope each other, which is left out. Against the centre of the top levels in cells of 256 atoms, in r²SCAN without spin–orbit coupling, an alloy's valence edge was mostly within 0.04 eV, but up to 0.12 too low in alloys of very unlike anions, whose highest, partly localised level lay up to 0.18 above it. The small cell also mixes the valleys, so the conduction edge can lie 0.3 eV above the cell's lowest level, and is then uncertain by about 0.1.", "definition": "A barrier is the step in energy that a carrier meets in passing from the first layer into the second, as the mean of the superlattice's two interfaces. For electrons it is the second layer's conduction edge less the first's, and for holes the first layer's valence edge less the second's.", "barriers_eV": {"HSE06": {"electrons": -0.319, "holes": -2.727}, "HSE06 with spin–orbit coupling": {"electrons": -0.319, "holes": -2.817}}, "alignment_as_calculated": "of type I, with both carriers in the second layer, though its smaller barrier is near enough to zero for the method's error to change the type", "first_layer": {"material": "Zn0.3125Mg0.6875S", "cell": "one special quasirandom structure of 32 atoms", "unstrained_a_by_Vegards_law_A": 5.561, "mean_strain_in_plane_percent": 1.62, "strain_along_growth_axis_percent": -1.26, "mean_tensile_stress_in_plane_GPa": 1.8, "mean_bond_lengths_A": {"Mg–S": 2.451, "Zn–S": 2.367}, "band_gap_eV": {"HSE06": 3.853, "HSE06 with spin–orbit coupling": 3.848}, "HSE06_valleys_above_conduction_edge_eV": {"Γ": [0.0], "X": [0.67, 0.67, 0.68], "Δ": [0.87, 0.87, 0.86], "L": [1.5, 1.4, 1.63, 1.66]}, "splitting_of_top_two_valence_bands_from_its_parents_under_this_strain_eV": 0.129, "small_cells_own_highest_level_above_the_valence_edge_eV": 0.003, "structure_before_relaxing": {"cell_A": [[7.992, 0.0, 0.0], [0.0, 11.302, 0.0], [0.0, 0.0, 7.789]], "symbols": ["Zn", "S", "Mg", "S", "Zn", "S", "Zn", "S", "Mg", "S", "Zn", "S", "Mg", "S", "Mg", "S", "Zn", "S", "Mg", "S", "Mg", "S", "Mg", "S", "Mg", "S", "Mg", "S", "Mg", "S", "Mg", "S"], "positions_A": [[0.0, 0.0, 0.974], [0.0, 1.413, 2.921], [1.998, 2.826, 2.921], [1.998, 4.238, 0.974], [0.0, 0.0, 4.868], [0.0, 1.413, 6.815], [1.998, 2.826, 6.815], [1.998, 4.238, 4.868], [0.0, 5.651, 0.974], [0.0, 7.064, 2.921], [1.998, 8.476, 2.921], [1.998, 9.889, 0.974], [0.0, 5.651, 4.868], [0.0, 7.064, 6.815], [1.998, 8.476, 6.815], [1.998, 9.889, 4.868], [3.996, 0.0, 0.974], [3.996, 1.413, 2.921], [5.994, 2.826, 2.921], [5.994, 4.238, 0.974], [3.996, 0.0, 4.868], [3.996, 1.413, 6.815], [5.994, 2.826, 6.815], [5.994, 4.238, 4.868], [3.996, 5.651, 0.974], [3.996, 7.064, 2.921], [5.994, 8.476, 2.921], [5.994, 9.889, 0.974], [3.996, 5.651, 4.868], [3.996, 7.064, 6.815], [5.994, 8.476, 6.815], [5.994, 9.889, 4.868]]}, "structure_after_relaxing": {"cell_A": [[7.992, 0.0, 0.0], [0.0, 11.302, 0.0], [0.0, 0.0, 7.765]], "symbols": ["Zn", "S", "Mg", "S", "Zn", "S", "Zn", "S", "Mg", "S", "Zn", "S", "Mg", "S", "Mg", "S", "Zn", "S", "Mg", "S", "Mg", "S", "Mg", "S", "Mg", "S", "Mg", "S", "Mg", "S", "Mg", "S"], "positions_A": [[0.022, -0.009, 0.974], [0.003, 1.323, 2.914], [1.993, 2.745, 2.9], [1.99, 4.182, 0.922], [0.032, -0.011, 4.853], [0.067, 1.353, 6.796], [1.982, 2.756, 6.813], [2.003, 4.158, 4.905], [0.013, 5.635, 0.969], [0.058, 7.135, 2.905], [1.977, 8.526, 2.892], [1.998, 9.962, 1.017], [0.029, 5.631, 4.852], [-0.0, 7.098, 6.797], [1.987, 8.513, 6.798], [1.942, 9.91, 4.796], [3.972, -0.003, 0.971], [3.998, 1.369, 2.864], [6.001, 2.752, 2.909], [5.997, 4.239, 0.978], [3.978, -0.022, 4.854], [3.924, 1.403, 6.846], [5.997, 2.749, 6.805], [5.999, 4.229, 4.85], [3.98, 5.638, 0.968], [3.928, 7.154, 2.91], [6.0, 8.529, 2.91], [5.991, 10.029, 0.964], [3.98, 5.634, 4.851], [3.999, 7.116, 6.792], [6.006, 8.523, 6.802], [6.058, 9.986, 4.864]]}}, "second_layer": {"material": "Ge", "cell": "four atoms", "unstrained_a_by_Vegards_law_A": 5.65, "mean_strain_in_plane_percent": 0.02, "strain_along_growth_axis_percent": 0.04, "mean_tensile_stress_in_plane_GPa": -0.0, "mean_bond_lengths_A": {"Ge–Ge": 2.447}, "band_gap_eV": {"HSE06": 0.806, "HSE06 with spin–orbit coupling": 0.711}, "HSE06_valleys_above_conduction_edge_eV": {"L": [0.0, 0.0, -0.0, -0.0], "Γ": [0.08], "Δ": [0.24, 0.24, 0.24], "X": [0.44, 0.44, 0.44]}, "r2SCAN_splitting_of_top_two_valence_bands_eV": 0.002, "structure_before_relaxing": {"cell_A": [[3.996, 0.0, 0.0], [0.0, 5.651, 0.0], [0.0, 0.0, 3.995]], "symbols": ["Ge", "Ge", "Ge", "Ge"], "positions_A": [[0.0, 0.0, 0.999], [0.0, 1.413, 2.996], [1.998, 2.826, 2.996], [1.998, 4.238, 0.999]]}, "structure_after_relaxing": {"cell_A": [[3.996, 0.0, 0.0], [0.0, 5.651, 0.0], [0.0, 0.0, 3.997]], "symbols": ["Ge", "Ge", "Ge", "Ge"], "positions_A": [[0.0, 0.0, 0.999], [-0.0, 1.413, 2.998], [1.998, 2.826, 2.998], [1.998, 4.238, 0.999]]}}, "superlattice_before_relaxing": {"cell_A": [[7.992, 0.0, 0.0], [0.0, 11.302, 0.0], [0.0, 0.0, 31.518]], "symbols": ["Zn", "S", "Mg", "S", "Zn", "S", "Zn", "S", "Mg", "S", "Zn", "S", "Mg", "S", "Mg", "S", "Zn", "S", "Mg", "S", "Mg", "S", "Mg", "S", "Mg", "S", "Mg", "S", "Mg", "S", "Mg", "S", "Zn", "S", "Mg", "S", "Zn", "S", "Zn", "S", "Mg", "S", "Zn", "S", "Mg", "S", "Mg", "S", "Zn", "S", "Mg", "S", "Mg", "S", "Mg", "S", "Mg", "S", "Mg", "S", "Mg", "S", "Mg", "S", "Ge", "Ge", "Ge", "Ge", "Ge", "Ge", "Ge", "Ge", "Ge", "Ge", "Ge", "Ge", "Ge", "Ge", "Ge", "Ge", "Ge", "Ge", "Ge", "Ge", "Ge", "Ge", "Ge", "Ge", "Ge", "Ge", "Ge", "Ge", "Ge", "Ge", "Ge", "Ge", "Ge", "Ge", "Ge", "Ge", "Ge", "Ge", "Ge", "Ge", "Ge", "Ge", "Ge", "Ge", "Ge", "Ge", "Ge", "Ge", "Ge", "Ge", "Ge", "Ge", "Ge", "Ge", "Ge", "Ge", "Ge", "Ge", "Ge", "Ge", "Ge", "Ge", "Ge", "Ge"], "positions_A": [[0.022, 11.293, 0.974], [0.003, 1.323, 2.914], [1.993, 2.745, 2.9], [1.99, 4.182, 0.922], [0.032, 11.291, 4.853], [0.067, 1.353, 6.796], [1.982, 2.756, 6.813], [2.003, 4.158, 4.905], [0.013, 5.635, 0.969], [0.058, 7.135, 2.905], [1.977, 8.526, 2.892], [1.998, 9.962, 1.017], [0.029, 5.631, 4.852], [7.991, 7.098, 6.797], [1.987, 8.513, 6.798], [1.942, 9.91, 4.796], [3.972, 11.299, 0.971], [3.998, 1.369, 2.864], [6.001, 2.752, 2.909], [5.997, 4.239, 0.978], [3.978, 11.28, 4.854], [3.924, 1.403, 6.846], [5.997, 2.749, 6.805], [5.999, 4.229, 4.85], [3.98, 5.638, 0.968], [3.928, 7.154, 2.91], [6.0, 8.529, 2.91], [5.991, 10.029, 0.964], [3.98, 5.634, 4.851], [3.999, 7.116, 6.792], [6.006, 8.523, 6.802], [6.058, 9.986, 4.864], [0.022, 11.293, 8.739], [0.003, 1.323, 10.679], [1.993, 2.745, 10.665], [1.99, 4.182, 8.687], [0.032, 11.291, 12.618], [0.067, 1.353, 14.561], [1.982, 2.756, 14.578], [2.003, 4.158, 12.671], [0.013, 5.635, 8.734], [0.058, 7.135, 10.67], [1.977, 8.526, 10.657], [1.998, 9.962, 8.782], [0.029, 5.631, 12.617], [7.991, 7.098, 14.563], [1.987, 8.513, 14.563], [1.942, 9.91, 12.561], [3.972, 11.299, 8.736], [3.998, 1.369, 10.629], [6.001, 2.752, 10.674], [5.997, 4.239, 8.744], [3.978, 11.28, 12.619], [3.924, 1.403, 14.611], [5.997, 2.749, 14.57], [5.999, 4.229, 12.616], [3.98, 5.638, 8.733], [3.928, 7.154, 10.675], [6.0, 8.529, 10.675], [5.991, 10.029, 8.729], [3.98, 5.634, 12.616], [3.999, 7.116, 14.557], [6.006, 8.523, 14.567], [6.058, 9.986, 12.629], [0.0, 0.0, 16.529], [0.0, 1.413, 18.528], [1.998, 2.826, 18.528], [1.998, 4.238, 16.529], [0.0, 0.0, 20.526], [0.0, 1.413, 22.525], [1.998, 2.826, 22.525], [1.998, 4.238, 20.526], [0.0, 0.0, 24.523], [0.0, 1.413, 26.522], [1.998, 2.826, 26.522], [1.998, 4.238, 24.523], [0.0, 0.0, 28.52], [0.0, 1.413, 30.518], [1.998, 2.826, 30.518], [1.998, 4.238, 28.52], [0.0, 5.651, 16.529], [0.0, 7.064, 18.528], [1.998, 8.477, 18.528], [1.998, 9.889, 16.529], [0.0, 5.651, 20.526], [0.0, 7.064, 22.525], [1.998, 8.477, 22.525], [1.998, 9.889, 20.526], [0.0, 5.651, 24.523], [0.0, 7.064, 26.522], [1.998, 8.477, 26.522], [1.998, 9.889, 24.523], [0.0, 5.651, 28.52], [0.0, 7.064, 30.518], [1.998, 8.477, 30.518], [1.998, 9.889, 28.52], [3.996, 0.0, 16.529], [3.996, 1.413, 18.528], [5.994, 2.826, 18.528], [5.994, 4.238, 16.529], [3.996, 0.0, 20.526], [3.996, 1.413, 22.525], [5.994, 2.826, 22.525], [5.994, 4.238, 20.526], [3.996, 0.0, 24.523], [3.996, 1.413, 26.522], [5.994, 2.826, 26.522], [5.994, 4.238, 24.523], [3.996, 0.0, 28.52], [3.996, 1.413, 30.518], [5.994, 2.826, 30.518], [5.994, 4.238, 28.52], [3.996, 5.651, 16.529], [3.996, 7.064, 18.528], [5.994, 8.477, 18.528], [5.994, 9.889, 16.529], [3.996, 5.651, 20.526], [3.996, 7.064, 22.525], [5.994, 8.477, 22.525], [5.994, 9.889, 20.526], [3.996, 5.651, 24.523], [3.996, 7.064, 26.522], [5.994, 8.477, 26.522], [5.994, 9.889, 24.523], [3.996, 5.651, 28.52], [3.996, 7.064, 30.518], [5.994, 8.477, 30.518], [5.994, 9.889, 28.52]]}, "superlattice_after_relaxing": {"cell_A": [[7.992, 0.0, 0.0], [0.0, 11.302, 0.0], [0.0, 0.0, 31.518]], "symbols": ["Zn", "S", "Mg", "S", "Zn", "S", "Zn", "S", "Mg", "S", "Zn", "S", "Mg", "S", "Mg", "S", "Zn", "S", "Mg", "S", "Mg", "S", "Mg", "S", "Mg", "S", "Mg", "S", "Mg", "S", "Mg", "S", "Zn", "S", "Mg", "S", "Zn", "S", "Zn", "S", "Mg", "S", "Zn", "S", "Mg", "S", "Mg", "S", "Zn", "S", "Mg", "S", "Mg", "S", "Mg", "S", "Mg", "S", "Mg", "S", "Mg", "S", "Mg", "S", "Ge", "Ge", "Ge", "Ge", "Ge", "Ge", "Ge", "Ge", "Ge", "Ge", "Ge", "Ge", "Ge", "Ge", "Ge", "Ge", "Ge", "Ge", "Ge", "Ge", "Ge", "Ge", "Ge", "Ge", "Ge", "Ge", "Ge", "Ge", "Ge", "Ge", "Ge", "Ge", "Ge", "Ge", "Ge", "Ge", "Ge", "Ge", "Ge", "Ge", "Ge", "Ge", "Ge", "Ge", "Ge", "Ge", "Ge", "Ge", "Ge", "Ge", "Ge", "Ge", "Ge", "Ge", "Ge", "Ge", "Ge", "Ge", "Ge", "Ge", "Ge", "Ge", "Ge", "Ge"], "positions_A": [[0.023, 11.201, 0.932], [0.001, 1.098, 2.978], [1.991, 2.493, 2.933], [2.0, 4.047, 1.005], [0.022, 11.058, 4.888], [0.058, 1.14, 6.808], [1.981, 2.533, 6.8], [1.995, 3.947, 4.903], [0.015, 5.504, 1.028], [0.053, 6.937, 2.99], [1.976, 8.308, 2.879], [1.998, 9.786, 0.996], [0.017, 5.406, 4.894], [7.983, 6.873, 6.826], [1.979, 8.276, 6.78], [1.937, 9.688, 4.791], [3.977, 11.2, 0.907], [3.998, 1.142, 2.918], [6.003, 2.499, 2.896], [5.995, 4.069, 0.992], [3.971, 11.044, 4.883], [3.928, 1.187, 6.852], [5.995, 2.539, 6.772], [5.989, 4.014, 4.814], [3.983, 5.514, 1.052], [3.937, 6.97, 3.007], [6.008, 8.317, 2.868], [5.996, 9.85, 0.922], [3.971, 5.416, 4.899], [3.995, 6.898, 6.824], [6.004, 8.297, 6.778], [6.049, 9.755, 4.84], [0.021, 11.063, 8.731], [-0.004, 1.094, 10.667], [1.988, 2.502, 10.619], [1.987, 3.963, 8.671], [0.023, 11.051, 12.603], [0.079, 1.233, 14.492], [1.973, 2.736, 14.611], [1.995, 3.957, 12.567], [0.013, 5.409, 8.752], [0.048, 6.917, 10.679], [1.973, 8.299, 10.614], [1.995, 9.733, 8.747], [0.022, 5.381, 12.595], [7.989, 6.861, 14.566], [1.982, 8.302, 14.504], [1.936, 9.682, 12.503], [3.969, 11.072, 8.733], [3.994, 1.132, 10.634], [5.997, 2.516, 10.596], [5.988, 4.028, 8.699], [3.962, 11.053, 12.635], [3.915, 1.299, 14.574], [6.009, 2.617, 14.486], [5.99, 4.025, 12.496], [3.967, 5.42, 8.752], [3.932, 6.941, 10.685], [6.0, 8.311, 10.619], [5.989, 9.806, 8.691], [3.968, 5.387, 12.591], [3.995, 6.881, 14.551], [6.005, 8.311, 14.517], [6.044, 9.76, 12.568], [0.011, 0.099, 16.619], [-0.002, 1.672, 18.513], [1.999, 3.072, 18.567], [1.988, 4.299, 16.463], [0.0, 0.224, 20.503], [0.005, 1.642, 22.508], [2.002, 3.059, 22.545], [2.001, 4.484, 20.556], [0.007, 0.238, 24.517], [0.007, 1.662, 26.508], [2.003, 3.074, 26.55], [2.003, 4.477, 24.541], [0.005, 0.252, 28.498], [0.011, 1.474, 30.609], [2.001, 2.889, 30.433], [2.002, 4.497, 28.558], [-0.006, 5.712, 16.656], [0.005, 7.323, 18.517], [2.001, 8.738, 18.545], [2.004, 9.999, 16.459], [0.001, 5.895, 20.518], [0.005, 7.308, 22.519], [2.003, 8.718, 22.557], [2.002, 10.119, 20.556], [0.006, 5.888, 24.509], [0.004, 7.282, 26.513], [2.003, 8.696, 26.558], [2.004, 10.123, 24.561], [0.001, 5.915, 28.538], [-0.002, 7.207, 30.607], [2.003, 8.596, 30.441], [2.003, 10.147, 28.54], [3.985, 0.11, 16.649], [4.001, 1.674, 18.536], [5.995, 3.089, 18.562], [5.998, 4.309, 16.455], [4.002, 0.226, 20.517], [4.001, 1.645, 22.515], [6.0, 3.058, 22.554], [5.998, 4.478, 20.564], [4.0, 0.238, 24.517], [4.0, 1.664, 26.502], [6.0, 3.071, 26.552], [6.0, 4.478, 24.547], [4.0, 0.253, 28.486], [3.991, 1.471, 30.593], [5.996, 2.879, 30.443], [5.998, 4.485, 28.563], [3.997, 5.705, 16.634], [3.992, 7.313, 18.507], [5.992, 8.738, 18.528], [5.988, 10.022, 16.449], [4.002, 5.892, 20.515], [4.001, 7.307, 22.517], [5.999, 8.717, 22.551], [5.996, 10.11, 20.548], [4.001, 5.887, 24.509], [4.002, 7.281, 26.515], [5.999, 8.698, 26.542], [5.999, 10.126, 24.55], [4.004, 5.914, 28.542], [4.006, 7.203, 30.615], [5.996, 8.61, 30.417], [5.998, 10.15, 28.518]]}, "run_times": ["r²SCAN+rVV10 relaxation of a strained layer in VASP, 2 runs (4 to 32 atoms): 121 to 4,038 s each on 16 vCPUs (AMD EPYC).", "r²SCAN and HSE06 levels of a strained layer in VASP, 2 runs (4 to 32 atoms): 413 to 924 s each on 16 vCPUs (AMD EPYC).", "r²SCAN levels of a strained layer, without and with spin–orbit coupling, in VASP, 2 runs (4 to 32 atoms): 45 to 625 s each on 16 vCPUs (AMD EPYC).", "r²SCAN relaxation of the superlattice in VASP (128 atoms): 4,153 s on 60 vCPUs (AMD EPYC)."]}